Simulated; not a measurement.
{"formula": "Sr2RhIrO6", "space_group": "C2/m", "property": "surface energy and work function", "of": {"face": "(0 0 1)", "terminations": ["O, with Rh at 0.34 Å beneath it as cut", "SrO, with O at 1.53 Å and Ir at 1.88 Å beneath it as cut"]}, "method": {"name": "r²SCAN on a slab", "program": "dft", "known_error": "In our r²SCAN tests on four faces of Fe and Ni, work functions were 0.25 to 1.0 eV too low, and Fe's mean surface energy matched measurement; other magnets' are untested."}, "notes": ["The slab was started in the crystal's magnetic order, and no other was tried at the face.", "The surface stress is rough: in our test on one face of a metal, it went from 0.8 to 1.9 N/m with the mesh and the thickness.", "The moments are sizes, for each element's outermost atoms, however deep those lie. Each is within a sphere whose radius is about 0.4 of its atom's shortest bond, so a change in that bond at the face changes the value by that alone.", "The cut breaks 18.4 Sr–O (2.54 to 2.55 Å) and 6.1 Rh–O (2.02 Å) bonds per nm², for the two new faces together.", "The slab's two sides differ, so its energy and stress are their means, and any pair of numbers is in the order of the terminations.", "The slab is bare and stoichiometric. A learned potential (PET-OMat) chose its cut and starting positions, from which r²SCAN relaxed it, with its middle held. A reconstruction may have been missed, and no other thickness was tried.", "The values leave out spin–orbit coupling.", "The remaining notes are on the crystal's structure and ground state.", "Without a U, r²SCAN can turn an insulating oxide or halide with moments into a metal.", "The magnetic orders were compared without spin–orbit coupling, which is strong on Rh and Ir, and can change which is lowest.", "r²SCAN can give a metal moments that are too large, or that the real one lacks, and can choose the wrong order."], "caution": "The crystal's structure or ground state is in some doubt; see the notes after the results.", "structure": {"cell": {"a": 10.175, "b": 3.204, "c": 7.494, "beta": 90.21}, "sites": [["Sr", "4i", 0.2488, 0, 0.2451], ["Rh", "2a", 0, 0, 0], ["Ir", "2c", 0, 0, 0.5], ["O", "4i", 0.0649, 0, 0.7458], ["O", "4i", 0.3788, 0, 0.9543], ["O", "4i", 0.3807, 0, 0.546]], "relaxed_in": "r²SCAN", "starting_structure": "a guess, made by putting other elements into another crystal's structure, and relaxing or resizing it with learned potentials", "slab": {"atoms": 20, "thickness_A": 15.0, "surface_cell": {"a": 3.2, "b": 5.33, "gamma": 107.5}}}, "values": {"mean_surface_energy_J_per_m2": 1.56, "work_function_eV": [5.75, 2.2], "mean_tensile_surface_stress_averaged_over_directions_N_per_m": 0.1, "outer_atoms_move_out_from_slab_middle_A": [{"O": -0.02}, {"O": 0.05, "Sr": -0.2}], "moment_within_spheres_of_topmost_atoms_μB": [{"Rh": 0.43, "Ir": 0.5}, {"Rh": 0.32, "Ir": 0.51}], "their_moment_within_spheres_in_the_crystal_μB": [{"Rh": 0.35, "Ir": 0.57}, {"Rh": 0.35, "Ir": 0.57}]}, "ground_state": {"method": "r²SCAN", "program": "dft", "energy_above_hull_meV_per_atom": 0, "magnetic_order": "ferromagnetic", "kind_of_order_is_decided_in_this_method": false}, "notes_on_the_results": {"notes": ["Another cut of this face gives 1.53 J/m², as the mean of its two sides.", "The remaining notes are on the crystal's structure and ground state.", "The magnetic order is undecided, since the lowest states are too close to rank with confidence.", "Spin–orbit coupling takes the ground state's density of states at the Fermi level from 0.21 to 0.29 per eV per atom."]}, "run_times": {"this_property": ["The learned potential PET-OMat, first guess at the structure, which DFT may not use (10 atoms): 8 s on 4 vCPUs (AMD EPYC).", "The learned potential PET-OMat, screening and relaxations of candidate slabs, 3 runs (at most 96 atoms): from 42 s (1 face) to 4.3 min (14 faces) on 16 vCPUs (AMD EPYC), summing to 6.1 min.", "r²SCAN relaxation in a fixed cell, 5 runs (spin-polarised, cell with vacuum): from 56 s (20 atoms, 84 k-points, 5 steps) to 2.8 min (70 atoms, 20 k-points, 6 steps) on 16 vCPUs (AMD EPYC), summing to 10 min.", "r²SCAN single point, 8 runs (spin-polarised): from 58 s (10 atoms, 2,601 k-points) to 3.8 min (70 atoms, 48 k-points, cell with vacuum) on 16 vCPUs (AMD EPYC), summing to 17 min.", "Together these used 8.9 vCPU-hours.", "These runs were for 4 cuts of its faces together."]}}